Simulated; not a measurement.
{"formula": "WNiIr", "space_group": "Imm2", "property": "relaxed structure and formation energy", "method": {"name": "r²SCAN", "program": "dft", "known_error": "On alloys and other crystals with few anions or none in our tests, it missed measured formation enthalpies by 0.05 eV per atom and volumes by 1.5% on average. Its competing phases and elements may have used any of our builds. Put on one zero, their energies agreed within 0.13 meV per atom in nine of ten, but about one magnetic run in fifty ended in another state."}, "notes": ["A learned potential took the relaxation's first steps, and DFT finished it. No distortion of lower symmetry was looked for, except any that an order of spins or orbitals brings, so the crystal may be unstable against one.", "The values with spin–orbit coupling rest on a further run, with no atom moved. All the others leave it out.", "The hull is built from a list of measured and predicted phases of these elements, in the same method. Most of those were relaxed by a learned potential and then loosely by DFT, which in a few left the potential's cell as it was.", "In our tests the cohesive energies of 22 transition metals missed by 0.4 eV per atom on average, and a compound carries its elements' errors in proportion.", "The states at the Fermi level are averaged over about 0.1 eV.", "The formation energy is relative to bcc W, ferromagnetic fcc Ni and fcc Ir.", "Our list of phases has no other structure of this formula, so none was compared."], "values": {"formation_energy_eV_per_atom": -0.198, "energy_above_hull_meV_per_atom": 45, "cohesive_energy_eV_per_atom": 6.78, "band_gap_eV": 0.0, "states_at_fermi_level_per_eV_per_atom": 0.62, "unenhanced_sommerfeld_coefficient_mJ_per_K2_per_mol_of_atoms": 1.45, "density_g_per_cm3": 17.81, "volume_Å3_per_atom": 13.51, "magnetic_order": "none", "formation_energy_with_spin_orbit_eV_per_atom": -0.193, "band_gap_with_spin_orbit_eV": 0.0, "states_at_fermi_level_with_spin_orbit_per_eV_per_atom": 0.65, "dimensions_of_bonding": 3, "is_polar": true, "nearest_neighbours_Å": {"W–Ir": 2.64, "W–Ni": 2.65}, "neighbours": {"W": "5 Ir (1 at 2.64 and 4 at 2.68 Å), 5 Ni (4 at 2.65 and 1 at 2.68 Å) and 2 W at 2.73 Å [cuboctahedron]", "Ni": "5 W (4 at 2.65 and 1 at 2.68 Å), 5 Ir (4 at 2.66 and 1 at 2.68 Å) and 2 Ni at 2.73 Å [cuboctahedron]", "Ir": "5 W (1 at 2.64 and 4 at 2.68 Å), 5 Ni (4 at 2.66 and 1 at 2.68 Å) and 2 Ir at 2.73 Å [cuboctahedron]"}, "lowest_mixture_of_other_formulas": [{"formula": "WNi2Ir", "space_group": "Pmn2_1", "share_of_atoms": 0.667, "formation_energy_eV_per_atom": -0.214, "structure_is_from": "our own calculations"}, {"formula": "WIr", "space_group": "Pmma", "share_of_atoms": 0.333, "formation_energy_eV_per_atom": -0.301, "structure_is_from": "the Materials Project"}], "energy_above_that_mixture_meV_per_atom": 45}, "structure": {"cell": {"a": 2.731, "b": 3.714, "c": 7.995}, "sites": [["W", "2a", 0, 0, 0], ["Ni", "2a", 0, 0, 0.3355], ["Ir", "2a", 0, 0, 0.6702]], "relaxed_in": "r²SCAN", "before_relaxation": {"source": "a calculated one from the Alexandria database", "space_group": "Imm2", "cell": {"a": 2.749, "b": 3.756, "c": 8.062}, "sites": [["W", "2a", 0, 0, 0], ["Ni", "2a", 0, 0, 0.3353], ["Ir", "2a", 0, 0, 0.6694]]}}, "notes_on_the_results": {"notes": ["No lower state came from starting with parallel or opposed spins."]}, "run_times": {"relaxation_and_ground_state": ["The learned potential PET-OMat, first guess at the structure, which DFT may not use (3 atoms): 9 s on 4 vCPUs (AMD EPYC).", "r²SCAN single point, 11 runs: from 8 s (3 atoms, 960 k-points, light settings) to 27 s (6 atoms, 480 k-points, spin-polarised, light settings) on 4 vCPUs (AMD EPYC), summing to 3.0 min.", "r²SCAN relaxation (3 atoms, 1,024 k-points, 6 steps): 19 s on 4 vCPUs (AMD EPYC).", "r²SCAN relaxation (3 atoms, 5,184 k-points, 4 steps): 16 s on 16 vCPUs (AMD EPYC).", "r²SCAN single point with band energies (3 atoms, 1,125 k-points, bands at 813 k-points): 15 s on 4 vCPUs (AMD EPYC).", "r²SCAN single point with density of states (3 atoms, 3,969 k-points): 23 s on 4 vCPUs (AMD EPYC).", "r²SCAN+SOC single point with density of states (3 atoms, 3,969 k-points): 29 s on 16 vCPUs (AMD EPYC).", "Together these used 29 vCPU-minutes."]}}